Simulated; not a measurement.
{"reaction": "Hf(MeCp)H3 → Hf(MeCp)H2 + H", "what": "Loss of H from trihydrido(methylcyclopentadienyl)hafnium as a radical, in the gas", "ligands": {"MeCp": "methylcyclopentadienyl"}, "about": "Each species is calculated as one uncharged molecule in vacuum, in its lowest form found, whatever its form in a real solid, liquid or vapour. Molecules are chosen to fill series, and some have never been made.", "series": ["Loss of H from M(MeCp)H3 as a radical, in the gas", "Loss of X from Hf(MeCp)X3 as a radical, in the gas", "Loss of H from HfH3Z as a radical, in the gas"], "method": {"program": "The DFT code, in Gaussian basis sets, with all electrons and scalar relativity (X2C).", "structures": "Shapes, conformers and spins were searched with the learned potential OrbMol-v2. The lowest few of each spin were then relaxed in PBE0-D3(BJ), which also gave the harmonic vibrations. That used x2c-TZVPPall on C and H, and the energies' basis on other atoms.", "energies": "Single points on those structures, each with a search for lower electronic states, in x2c-TZVPPall (quadruple zeta from K on) with added diffuse functions, and with no counterpoise correction. Open shells are unrestricted, and so is a singlet where that lowers it. Each species has the spin that is lowest in ωB97M-V, which is the main method. ωB97M(2) is a double hybrid. Its second-order term can fail badly for a partly filled d shell, above all in the first row.", "CCSD(T)": "On restricted Hartree–Fock orbitals, in x2c-TZVPPall, plus MP2's change on going to x2c-QZVPPall with added diffuse functions. Hf to Hg instead have cc-pwCVTZ-PP and cc-pwCVQZ-PP, with core potentials. The valence is correlated, with any shells just under it, and the rest is frozen. It isn't extrapolated to a complete basis.", "thermal_terms": "An ideal gas at 1 bar, of rigid rotors with PBE0-D3(BJ)'s unscaled harmonic vibrations. The entropy of modes under about 100 cm⁻¹ is damped by Grimme's formula. Only one conformer counts, so entropies and free energies of floppy molecules are rough. All the methods share these terms, and the spin–orbit shift.", "charges_and_bond_orders": "Intrinsic charges and spin populations come from the DFT code's own form of intrinsic atomic orbitals, and bond orders are Wiberg–Mayer indices in similar orbitals.", "spin_orbit_coupling": "Its shift is that of self-consistent two-component PBE0, in a triple-zeta basis with spin–orbit core potentials on heavy atoms. A light degenerate radical has its first-order lowering instead, and a free F, Cl or Br atom has its hydride's shift plus that lowering (an atom's from the DFT code's built-in PBE atom)."}, "check_against_measurements": "This reaction counts as unchecked, as the check had too few cases like it. On 30 measured transition metals' bond enthalpies (nearly all to F, Cl or methyl, and none of them to Zr or Hf), ωB97M-V is off by a mean of 18 kJ/mol (4.8%), and passes the marks that were set beforehand.", "check_of_the_search": "Of 139 random reactions that were searched again, with 2.5 times the effort and other random starts, 0 of 263 species and 2 of 32 saddles came out over 4 kJ/mol lower. The largest fall in a barrier was 41 kJ/mol (13%). The reaction enthalpies moved by a mean of 0.1 kJ/mol (0.04%). That leaves out 1 whose repeat hadn't ended.", "products_less_reactants": {"enthalpy_at_298_K_kJ_per_mol": {"ωB97M-V": 334.7, "PBE0-D3(BJ)": 319.4, "r²SCAN-D4": 322.1, "ωB97M(2)": 333.4, "CCSD(T)": 332.6}, "agreement": "The 5 values agree on its sign. They span 15 kJ/mol, or 5% of ωB97M-V's.", "its_parts_kJ_per_mol": {"ωB97M-V electronic energy": 350.4, "spin–orbit shift": -0.7, "PBE0-D3(BJ) zero-point energy": -21.5, "heating to 298 K": 6.5}, "PBE0-D3(BJ)_entropy_at_298_K_J_per_mol_K": 130, "ωB97M-V_Gibbs_energy_at_1_bar_kJ_per_mol": {"298 K": 296, "500 K": 269, "700 K": 242}, "D3(BJ)_dispersion's_part_of_PBE0's_value_kJ_per_mol": 3.1}, "the_broken_bond_in_PBE0-D3(BJ)": {"ligand": "H", "distances_Å": {"Hf–H": 1.852}, "bond_order": 0.83, "relaxed_force_constant_N_per_m": 161, "ligand's_intrinsic_charge_e": -0.34, "ligand's_Bader_charge_e": -0.58, "electronic_energy_to_part_the_unrelaxed_fragments_kJ_per_mol": 344, "their_relaxation_afterwards_kJ_per_mol": {"the rest": -10, "the ligand": 0}}, "ceilings_on_the_rate": {"method": "A rough ceiling, as no path was searched: the equilibrium constant, times the rate at which the two products would rejoin if every collision of hard spheres 5 Å across did so, and at most kT/h. A barrier to rejoining, a change of spin or the need to line up makes the real rate lower, perhaps by powers of ten. It's the forward rate alone, in the high-pressure limit, so a small molecule at a reactor's pressure can be far slower, and a surface far faster. The rates aren't checked against measurements, and an error of 10 kJ/mol changes one 8-fold at 300 °C. The methods share their entropies, whose error can be tenfold too, and isn't in the spread.", "200 °C": {"log10_of_the_rate_per_s": {"ωB97M-V": -19.5, "PBE0-D3(BJ)": -17.8, "r²SCAN-D4": -18.1, "ωB97M(2)": -19.4, "CCSD(T)": -19.3}, "spread_across_methods_in_powers_of_ten": 1.7, "in_ωB97M-V": {"set_by": "the products' parting", "ΔH_kJ_per_mol": 337, "log10_of_the_prefactor_of_exp(−ΔH/RT)_per_s": 17.7}}, "300 °C": {"log10_of_the_rate_per_s": {"ωB97M-V": -13.1, "PBE0-D3(BJ)": -11.7, "r²SCAN-D4": -11.9, "ωB97M(2)": -13.0, "CCSD(T)": -12.9}, "spread_across_methods_in_powers_of_ten": 1.4, "in_ωB97M-V": {"set_by": "the products' parting", "ΔH_kJ_per_mol": 338, "log10_of_the_prefactor_of_exp(−ΔH/RT)_per_s": 17.7}}, "400 °C": {"log10_of_the_rate_per_s": {"ωB97M-V": -8.5, "PBE0-D3(BJ)": -7.3, "r²SCAN-D4": -7.6, "ωB97M(2)": -8.4, "CCSD(T)": -8.4}, "spread_across_methods_in_powers_of_ten": 1.2, "in_ωB97M-V": {"set_by": "the products' parting", "ΔH_kJ_per_mol": 338, "log10_of_the_prefactor_of_exp(−ΔH/RT)_per_s": 17.7}}}, "species": [{"species": "Hf(MeCp)H3", "name": "trihydrido(methylcyclopentadienyl)hafnium", "formula": "C6H10Hf", "spin": "singlet", "starts_relaxed": {"by the learned potential": 24, "by DFT, until clearly higher": 2}, "in_PBE0-D3(BJ)": {"bonds_to_the_centre": [{"ligand": "MeCp", "count": 1, "binds": "by 5 of its 5 possible donor atoms", "distances_Å": {"Hf–C": [2.455, 2.456, 2.462, 2.462, 2.472]}, "sum_of_those_bonds'_orders": 1.35, "ligand's_intrinsic_charge_e": -0.19}, {"ligand": "H", "count": 3, "distances_Å": {"Hf–H": 1.851}, "bond_order": 0.83, "relaxed_force_constant_N_per_m": 161, "ligand's_intrinsic_charge_e": -0.34}], "angles_degrees": {"H–Hf–H": [110, 111], "H–Hf–MeCp": [107, 110]}, "centre's_charge_e": {"intrinsic": 1.22, "Bader": 2.19}, "dipole_moment_D": 2.35, "highest_filled_level_eV": -7.52, "orbital_gap_eV": 6.09, "zero_point_energy_kJ_per_mol": 340.5, "entropy_at_298_K_J_per_mol_K": 384, "strongest_harmonic_infrared_bands_[cm⁻¹,km/mol]": [[621, 349], [664, 127], [833, 92], [1664, 756], [1708, 292]], "atoms_Å": "Hf 0.000 0.000 0.000; C -2.367 0.310 -0.602; C -1.619 1.066 -1.534; C -1.617 2.551 -1.667; C -0.858 0.156 -2.303; C -1.136 -1.153 -1.847; C -2.068 -1.058 -0.796; H -3.036 0.718 0.139; H -2.368 2.870 -2.394; H -1.850 3.034 -0.717; H -0.648 2.916 -2.010; H -0.172 0.424 -3.090; H -0.688 -2.065 -2.212; H -2.454 -1.884 -0.219; H -0.596 1.025 1.422; H 1.411 0.845 -0.848; H 0.493 -1.694 0.565"}}, {"species": "Hf(MeCp)H2", "name": "dihydrido(methylcyclopentadienyl)hafnium", "formula": "C6H9Hf", "spin": "doublet", "⟨S²⟩_in_ωB97M-V": 0.752, "starts_relaxed": {"by the learned potential": 24, "by DFT, until clearly higher": 2}, "in_PBE0-D3(BJ)": {"bonds_to_the_centre": [{"ligand": "MeCp", "count": 1, "binds": "by 5 of its 5 possible donor atoms", "distances_Å": {"Hf–C": [2.376, 2.409, 2.435, 2.518, 2.551]}, "sum_of_those_bonds'_orders": 1.42, "ligand's_intrinsic_charge_e": -0.3}, {"ligand": "H", "count": 1, "distances_Å": {"Hf–H": 1.859}, "bond_order": 0.81, "relaxed_force_constant_N_per_m": 143, "ligand's_intrinsic_charge_e": -0.35}, {"ligand": "H", "count": 1, "distances_Å": {"Hf–H": 1.888}, "bond_order": 0.76, "relaxed_force_constant_N_per_m": 148, "ligand's_intrinsic_charge_e": -0.4}], "angles_degrees": {"H–Hf–H": [118], "H–Hf–MeCp": [106, 135]}, "centre's_charge_e": {"intrinsic": 1.05, "Bader": 1.8}, "centre's_intrinsic_spin_population": 0.95, "dipole_moment_D": 2.49, "highest_filled_level_eV": -4.73, "orbital_gap_eV": 3.07, "zero_point_energy_kJ_per_mol": 319.0, "entropy_at_298_K_J_per_mol_K": 400, "strongest_harmonic_infrared_bands_[cm⁻¹,km/mol]": [[240, 28], [639, 92], [800, 57], [1612, 469], [1660, 264]], "atoms_Å": "Hf 0.000 0.000 0.000; C 1.345 -1.924 0.913; C 1.990 -0.772 1.397; C 3.390 -0.356 1.104; C 1.058 -0.063 2.192; C -0.152 -0.810 2.229; C 0.018 -1.955 1.409; H 1.783 -2.642 0.236; H 4.064 -0.702 1.892; H 3.735 -0.773 0.158; H 3.479 0.730 1.050; H 1.261 0.850 2.731; H -1.049 -0.541 2.768; H -0.707 -2.736 1.243; H 1.114 -0.313 -1.454; H -1.659 0.843 -0.314"}}, {"species": "H", "name": "hydrogen atom", "formula": "H", "smiles": "[H]", "spin": "doublet", "⟨S²⟩_in_ωB97M-V": 0.75}], "run_times": ["search over shapes, conformers and spins, with the learned potential OrbMol-v2, 2 runs (16 to 17 atoms): 57 to 75 s each on 4 vCPUs (AMD EPYC).", "PBE0-D3(BJ) relaxations and vibrations, in the DFT code, 2 runs (16 to 17 atoms): 344 to 729 s each on 8 vCPUs (AMD EPYC).", "single points in four functionals, with PBE0's charges and bond orders, in the DFT code, 2 runs (16 to 17 atoms): 229 to 389 s each on 8 vCPUs (AMD EPYC).", "PBE0-D3(BJ) relaxations and vibrations, in the DFT code (1 atoms): 4 s on 4 vCPUs (Intel Xeon).", "single points in four functionals, with PBE0's charges and bond orders, in the DFT code (1 atoms): 7 s on 4 vCPUs (Intel Xeon).", "PBE0 single points without and with spin–orbit coupling, in the DFT code, 2 runs (16 to 17 atoms): 15 to 108 s each on 8 vCPUs (AMD EPYC).", "CCSD(T) in a triple-zeta basis, and MP2 in a quadruple-zeta one, in the DFT code (17 atoms): 376 s on 16 vCPUs (AMD EPYC).", "CCSD(T) in a triple-zeta basis, and MP2 in a quadruple-zeta one, in the DFT code, in which at least one calculation stopped for want of memory (16 atoms): 164 s on 16 vCPUs (AMD EPYC).", "CCSD(T) in a triple-zeta basis, and MP2 in a quadruple-zeta one, in the DFT code (16 atoms): 1,096 s on 32 vCPUs (AMD EPYC).", "PBE0 single points without and with spin–orbit coupling, in the DFT code (1 atoms): 3 s on 4 vCPUs (AMD EPYC).", "CCSD(T) in a triple-zeta basis, and MP2 in a quadruple-zeta one, in the DFT code (1 atoms): 2 s on 4 vCPUs (AMD EPYC).", "PBE0-D3(BJ) single points of the two unrelaxed fragments, in the DFT code (16 atoms): 31 s on 4 vCPUs (AMD EPYC)."]}